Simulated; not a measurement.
{"formula": "FeF4", "space_group": "P2_1/c", "property": "magnetic ordering temperature, exchange couplings and magnons", "method": {"name": "r²SCAN+U+rVV10 (U = 2.5 eV on Fe) fit to collinear orders' energies, with a classical Monte Carlo", "program": "The DFT code and UppASD 6.0.2", "known_error": "On oxides and fluorides with a U it was mostly too low, and came within a quarter of the measured ordering temperature for 7 of 9 in our first test but only 1 of 11 in a second, where it gave 0.1 to 2 times the measured one, and it was far too high for a ferromagnetic iodide."}, "notes": ["The couplings are from the energies of collinear orders, with the relaxed crystal held. 21 runs were made, in cells of up to 20 atoms. The k-meshes have 45 to 96 points.", "The Curie–Weiss temperature is much rougher than an ordering temperature, and can have the wrong sign where couplings compete.", "A coupling's neighbours are the number of such pairs that an atom of its first site has, on average.", "With the same couplings, quantum spins S would have mean-field and Curie–Weiss temperatures (S + 1)/S times as large as these classical ones.", "With a U the couplings and magnons may still be too strong. Classical spins order too low, which can hide that in the temperature.", "The remaining notes are on the crystal's structure and ground state.", "In our tests on five chlorides and bromides, the gap in r²SCAN with a U was up to 1.5 eV too narrow. We have tested no fluoride, whose gap may be several eV too narrow.", "r²SCAN+U+rVV10 can choose the wrong magnetic order, or give one to a crystal that really has none."], "caution": "Some of these results are doubtful; see the notes after them.", "structure": {"cell": {"a": 5.21, "b": 4.844, "c": 5.301, "beta": 117.88}, "sites": [["Fe", "2a", 0, 0, 0], ["F", "4e", 0.125, 0.1912, 0.3479], ["F", "4e", 0.3374, 0.644, 0.6275]], "relaxed_in": "r²SCAN+U+rVV10 (U = 2.5 eV on Fe)", "starting_structure": "a calculated one from the Open Quantum Materials Database"}, "values": {"neel_temperature_K": 26, "mean_field_temperature_K": 84, "curie_weiss_temperature_K": -123, "model_keeps_the_order": true, "magnon_bandwidth_meV": 11, "fastest_magnon_speed_km_per_s": 3.6, "mean_spins_with_what_they_induce_μB": {"Fe": 4.0}, "chief_couplings": [{"pair": "Fe–Fe", "distance_Å": 3.59, "neighbours": 4, "spins": "opposed", "J_meV": -6.68}, {"pair": "Fe–Fe", "distance_Å": 4.84, "neighbours": 2, "spins": "parallel", "J_meV": -0.57}, {"pair": "Fe–Fe", "distance_Å": 5.3, "neighbours": 2, "spins": "parallel", "J_meV": -0.9}, {"pair": "Fe–Fe", "distance_Å": 7.18, "neighbours": 2, "spins": "parallel", "J_meV": -1.03}]}, "ground_state": {"method": "r²SCAN+U+rVV10", "program": "dft", "energy_above_hull_meV_per_atom": 27, "magnetic_order": "antiferromagnetic"}, "notes_on_the_results": {"notes": ["They are fitted to E = −Σ J e·e over pairs of unit vectors, so a positive J favours parallel spins. There are 9 couplings, out to 7.3 Å, which take in those of longer bonds. Of the couplings, 5 are too small to tell from none, and taken as none. The fit has no separate term for 2 bonds within that reach. The fit misses the energies by 0.50 meV per spin, where those energies span 27 meV per spin. With only 7 of the couplings it misses by 0.87, so the others may be standing in for something else, and the results are rough.", "All of one atom's couplings add up to: Fe +21.7 meV. In such a sum each counts as positive where it favours this order. In the model, parallel spins lie 27 meV per spin above this order, with the structure held.", "In the model this order is stable against every small turn, so no spiral, canting or other order lies lower.", "In one direction its order has next to no stiffness, since its layers or chains are hardly coupled or since couplings cancel, and a lone layer or chain of such spins never quite orders. So the Monte Carlo's figure is only an estimate: the temperature at which the order spreads across the finite sample that was simulated, or across one of its layers. Whether and where the real crystal orders would depend on its anisotropy and on quantum fluctuations, which are left out.", "The magnons are from linear spin-wave theory without anisotropy. The long waves' speed in the slowest direction couldn't be settled."]}, "run_times": {"this_property": ["r²SCAN+U+rVV10 single point, 20 runs (spin-polarised): from 7 s to 25 s (both of those: 20 atoms, 48 k-points) on 16 vCPUs (AMD EPYC), summing to 3.8 min.", "r²SCAN+U+rVV10 single point (10 atoms, 96 k-points, spin-polarised): 14 s on 4 vCPUs (AMD EPYC).", "UppASD, classical Heisenberg Monte Carlo temperature scan with the model's ground state and spin waves (4 spins and 20 couplings per cell, supercells of some thousands of spins): 27 s on 16 vCPUs (Intel Xeon).", "Together these used 69 vCPU-minutes."]}}